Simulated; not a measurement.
{"material": "amorphous SiO₂/largely crystalline HfO₂ with an oxide layer of 50% Ge and 50% Sr", "family": "dipole layers between amorphous silica and largely crystalline hafnia", "design": {"dopant": "Ge", "codopant": "Sr", "share": 50}, "added_cations_1e14_per_cm2": {"Ge": 3.63, "Sr": 3.63}, "method": "Learned potentials made this structure. NEP89 quenched the two films, and PET-MAD relaxed them, and then, with every mass set to 25 u, melted the middle of the stack at 5000 K, held it at 3200 K for 4.5 ps, cooled it to 1400 K in 9 ps and then to 100 K, and relaxed it. r²SCAN at 500 eV (PAW, Γ point, dipole correction) then relaxed it for up to 12 steps, towards 0.12 eV/Å. Atoms tagged 0 stayed where the potentials put them, and those tagged 2 moved as one body. The undoped stacks' and crystalline oxides' values were calculated beforehand in the DFT code, with the same PAW files. A threshold shift is the vacuum step of a blank, which is the same stack with a layer of HfO₂, less this stack's.", "check_against_measurements": "This method missed its check: for six elements, differences between mean shifts were 0.32 V off, where 0.25 was allowed and predicting no change gives 0.44. That supports a large change's direction, and not its size. The other quantities are unchecked. No measured shift was compared for Ge. Measured with Sr alone, in other stacks: the most negative of five caps of unknown dose (Kirsch et al., Applied Physics Letters, 2008), whose shifts were 0.25 to 0.6 V in size (Sivasubramani et al., VLSI Symposium 2007).", "limits": "There is no silicon channel, gate metal or fixed charge, and the layer was put at the interface by hand. The potentials have no explicit long-range electrostatics. PET-MAD's energies favour large dipoles more than r²SCAN's do, so it probably exaggerates differences between layers. The slab's free faces can set its gap. The melt's height is fixed by an assumed volume for each oxide, which the added thickness mostly repeats.", "note": "This is one small glass. Its step scatters from glass to glass by 0.6 to 1.2 V, depending on the layer, so only the mean of many is a prediction. A state's shares are as the DFT code divides it among the atoms, and another division would give other shares.", "zero_of_the_shifts": "The blank only adds HfO₂ to HfO₂, which should shift nothing, yet its vacuum step lies 0.26 ± 0.05 V from that of the stack with no layer, for an unknown cause. So the zero of these shifts is unsure by about that much, and those from the blank were mostly more negative than the measured ones.", "threshold_shift_of_all_cells_V": {"mean": -0.64, "standard_error": 0.074, "cells": 128, "mean_from_the_stack_with_no_layer": -0.375}, "r2SCAN": {"vacuum_step_hafnia_less_silica_eV": -0.827, "slab_gap_eV": 3.93, "highest_filled_state_shares": {"Si": 0.04, "O": 0.94, "Hf": 0.01, "Ge": 0.0, "Sr": 0.01}, "lowest_empty_state_shares": {"Si": 0.04, "O": 0.62, "Hf": 0.18, "Ge": 0.12, "Sr": 0.05}, "threshold_shift_V": -1.09, "largest_force_left_eV_per_angstrom": 0.185, "dopants": {"Ge": {"effective_coordination_number": 4.04, "oxygen_bond_angstrom": 1.764, "share_of_its_oxygens_on_Si": 0.43, "share_of_its_oxygens_on_Hf": 0.36}, "Sr": {"effective_coordination_number": 5.81, "oxygen_bond_angstrom": 2.602, "share_of_its_oxygens_on_Si": 0.32, "share_of_its_oxygens_on_Hf": 0.64}}, "Si_O_Si_bridges": 44, "oxygens_on_one_Si": 8, "O_O_bonds": 0}, "structure_from_the_learned_potentials": {"cell_angstrom": [10.5, 10.5, 29.0], "elements": "Si Si O O Si O Si O O O O O Si O O O Si O O O O Si O O Si O O O O O Si O O O O O O Si O O Si O O O Si O O O O O O Si O Si O O O Si O Si Si O Si Si Si Si Si O Si O Si O O O O Hf O Hf O O Hf O O Hf Hf Hf O Hf Hf O Hf O O O O O O O O Hf Hf O O O Hf Hf O Hf O O O O O Hf O O Hf Hf O O O Hf O O O O O Hf O O O Hf Hf O O O O Hf Hf Hf O O O O Ge Ge Ge Ge O Sr O O Sr O O Sr O O O O O O O Sr", "tags": "11101100101010010100111100111001100011101110011100100000011110100000011022212222111112112111122221212221221222112112221111211121112221221121212111111111111111111111", "positions_angstrom": [[1.286, 6.346, 12.984], [10.307, 3.572, 11.912], [9.702, 7.772, 9.874], [8.092, 8.083, 7.719], [0.11, 2.566, 9.054], [8.197, 5.609, 11.402], [3.524, 4.917, 7.744], [3.116, 3.634, 6.8], [1.756, 8.875, 9.687], [4.098, 6.416, 5.252], [4.087, 2.902, 11.324], [0.769, 2.7, 5.823], [0.526, 8.377, 10.637], [2.774, 8.664, 6.222], [2.64, 6.227, 7.385], [7.497, 1.445, 9.759], [5.498, 5.743, 5.885], [10.417, 3.685, 10.271], [1.29, 6.825, 5.297], [4.812, 10.078, 5.816], [7.12, 9.482, 13.746], [4.761, 3.524, 9.956], [0.657, 4.786, 12.602], [3.384, 0.313, 10.765], [6.309, 0.128, 6.011], [5.06, 5.32, 7.391], [3.574, 1.252, 13.189], [2.094, 9.376, 13.926], [3.598, 4.451, 9.296], [6.863, 2.955, 7.454], [2.055, 2.389, 6.78], [5.121, 2.185, 9.098], [4.335, 8.478, 10.054], [10.346, 6.828, 7.638], [1.585, 2.335, 8.338], [8.13, 5.674, 8.732], [0.15, 9.723, 11.476], [7.167, 0.495, 11.044], [5.833, 1.014, 11.812], [6.619, 6.899, 5.829], [10.106, 0.739, 11.386], [10.244, 1.167, 9.803], [6.318, 6.954, 10.309], [3.594, 10.123, 8.252], [2.75, 7.057, 5.992], [6.149, 4.643, 13.137], [6.159, 4.345, 10.131], [6.822, 9.481, 10.593], [6.418, 1.572, 5.251], [9.166, 7.465, 5.397], [8.542, 0.672, 11.872], [3.431, 10.082, 6.645], [10.021, 4.987, 5.886], [7.791, 7.989, 6.111], [2.642, 0.963, 6.281], [6.151, 4.342, 5.277], [6.517, 0.387, 7.596], [5.698, 8.716, 13.955], [1.086, 7.235, 11.644], [3.219, 9.576, 9.707], [4.24, 1.306, 11.71], [9.66, 3.036, 7.807], [7.177, 5.608, 10.118], [9.029, 7.041, 8.558], [10.364, 6.546, 6.027], [6.956, 3.012, 5.821], [6.589, 1.735, 8.481], [8.534, 3.008, 5.424], [9.867, 3.431, 6.232], [0.346, 2.013, 12.186], [5.705, 8.325, 10.876], [7.341, 9.453, 5.558], [6.078, 7.278, 23.742], [8.47, 9.027, 21.735], [3.27, 0.277, 23.69], [8.203, 7.086, 16.394], [5.749, 2.027, 21.931], [9.887, 0.274, 22.22], [6.077, 0.278, 23.743], [3.221, 9.028, 21.733], [10.018, 5.629, 19.294], [7.56, 3.127, 18.375], [9.605, 7.326, 20.163], [5.835, 3.829, 17.673], [3.588, 1.98, 19.55], [7.222, 9.027, 23.32], [2.667, 5.925, 13.617], [8.778, 1.899, 19.459], [4.636, 7.277, 22.216], [4.063, 7.231, 20.004], [0.398, 9.917, 18.21], [2.317, 3.383, 18.679], [4.323, 8.816, 17.898], [5.749, 5.527, 21.93], [3.22, 2.028, 21.733], [0.828, 0.274, 23.746], [3.22, 5.53, 21.734], [4.756, 2.174, 17.938], [8.518, 3.778, 23.694], [5.729, 5.292, 14.997], [1.973, 5.524, 23.321], [6.077, 3.778, 23.744], [0.498, 9.026, 21.933], [10.074, 10.35, 14.026], [7.223, 5.526, 23.321], [1.973, 2.025, 23.321], [9.29, 8.772, 17.995], [7.222, 2.026, 23.321], [0.828, 3.775, 23.749], [3.268, 3.777, 23.689], [9.106, 8.484, 15.271], [1.465, 8.645, 19.188], [8.47, 2.028, 21.736], [5.559, 7.28, 18.238], [4.43, 5.488, 18.129], [3.27, 7.278, 23.692], [9.886, 7.275, 22.221], [4.637, 3.778, 22.216], [4.445, 0.238, 20.124], [9.772, 3.734, 20.032], [9.348, 5.839, 17.453], [3.157, 5.32, 19.624], [0.498, 5.525, 21.934], [6.441, 3.52, 15.861], [6.783, 7.603, 19.702], [1.416, 5.847, 18.836], [0.497, 2.026, 21.936], [1.586, 2.281, 17.172], [4.462, 3.773, 20.133], [0.993, 9.246, 16.379], [0.83, 7.275, 23.746], [1.974, 9.024, 23.32], [9.886, 3.775, 22.222], [0.527, 7.18, 14.223], [8.519, 7.278, 23.695], [8.519, 0.276, 23.693], [6.554, 5.852, 16.954], [3.279, 9.135, 19.562], [4.637, 0.279, 22.218], [8.19, 8.989, 19.637], [5.748, 9.028, 21.93], [9.866, 0.16, 20.029], [8.47, 5.529, 21.736], [4.733, 9.801, 14.781], [8.461, 10.073, 14.713], [3.166, 0.099, 14.502], [7.853, 4.951, 13.004], [0.503, 8.954, 14.716], [2.659, 1.287, 15.676], [8.861, 3.133, 15.949], [8.128, 5.639, 14.632], [7.956, 0.818, 15.753], [5.97, 0.179, 17.131], [2.252, 0.651, 18.611], [4.012, 4.676, 15.585], [2.685, 3.5, 13.917], [7.453, 0.353, 19.185], [5.238, 8.39, 12.429], [1.003, 3.674, 15.946], [8.916, 3.54, 12.81], [5.782, 7.336, 14.768], [6.9, 8.384, 17.145], [10.244, 1.632, 17.787], [2.035, 5.994, 16.196]]}, "structure_after_r2SCAN": {"cell_angstrom": [10.5, 10.5, 29.0], "elements": "Si Si O O Si O Si O O O O O Si O O O Si O O O O Si O O Si O O O O O Si O O O O O O Si O O Si O O O Si O O O O O O Si O Si O O O Si O Si Si O Si Si Si Si Si O Si O Si O O O O Hf O Hf O O Hf O O Hf Hf Hf O Hf Hf O Hf O O O O O O O O Hf Hf O O O Hf Hf O Hf O O O O O Hf O O Hf Hf O O O Hf O O O O O Hf O O O Hf Hf O O O O Hf Hf Hf O O O O Ge Ge Ge Ge O Sr O O Sr O O Sr O O O O O O O Sr", "tags": "11101100101010010100111100111001100011101110011100100000011110100000011022212222111112112111122221212221221222112112221111211121112221221121212111111111111111111111", "positions_angstrom": [[1.518, 6.049, 12.638], [10.38, 3.357, 11.851], [9.672, 7.793, 9.845], [8.092, 8.083, 7.719], [0.105, 2.487, 9.015], [8.173, 5.511, 11.398], [3.524, 4.917, 7.744], [3.116, 3.634, 6.8], [1.808, 8.764, 9.591], [4.098, 6.416, 5.252], [4.116, 2.786, 11.316], [0.769, 2.7, 5.823], [0.576, 8.261, 10.534], [2.774, 8.664, 6.222], [2.64, 6.227, 7.385], [7.521, 1.409, 9.734], [5.498, 5.743, 5.885], [10.46, 3.57, 10.235], [1.29, 6.825, 5.297], [4.812, 10.078, 5.816], [7.356, 9.138, 13.564], [4.751, 3.473, 9.957], [0.709, 4.545, 12.568], [3.426, 0.207, 10.762], [6.309, 0.128, 6.011], [5.06, 5.32, 7.391], [3.76, 1.079, 13.196], [2.343, 9.125, 13.58], [3.605, 4.421, 9.292], [6.863, 2.955, 7.454], [2.055, 2.389, 6.78], [5.111, 2.148, 9.076], [4.366, 8.4, 10.011], [10.346, 6.828, 7.638], [1.585, 2.335, 8.338], [8.13, 5.674, 8.732], [0.28, 9.601, 11.396], [7.23, 0.377, 10.971], [5.914, 0.903, 11.76], [6.619, 6.899, 5.829], [10.176, 0.581, 11.273], [10.254, 1.047, 9.695], [6.333, 6.86, 10.175], [3.594, 10.123, 8.252], [2.75, 7.057, 5.992], [6.261, 4.357, 13.187], [6.167, 4.26, 10.124], [6.834, 9.384, 10.498], [6.418, 1.572, 5.251], [9.166, 7.465, 5.397], [8.625, 0.473, 11.778], [3.431, 10.082, 6.645], [10.021, 4.987, 5.886], [7.791, 7.989, 6.111], [2.642, 0.963, 6.281], [6.151, 4.342, 5.277], [6.517, 0.387, 7.596], [5.964, 8.339, 13.841], [1.05, 7.01, 11.42], [3.251, 9.495, 9.679], [4.326, 1.188, 11.677], [9.66, 3.036, 7.807], [7.188, 5.522, 10.096], [9.029, 7.041, 8.558], [10.364, 6.546, 6.027], [6.956, 3.012, 5.821], [6.589, 1.735, 8.481], [8.534, 3.008, 5.424], [9.867, 3.431, 6.232], [0.438, 1.81, 12.088], [5.749, 8.2, 10.794], [7.341, 9.453, 5.558], [6.561, 6.331, 23.462], [8.953, 8.08, 21.455], [3.753, -0.67, 23.41], [8.698, 6.541, 16.318], [6.232, 1.081, 21.652], [10.37, -0.673, 21.941], [6.56, -0.669, 23.463], [3.704, 8.082, 21.453], [10.413, 4.704, 19.052], [8.038, 2.302, 18.139], [10.09, 6.423, 19.879], [6.206, 2.921, 17.699], [3.989, 1.02, 19.321], [7.704, 8.08, 23.04], [3.0, 5.602, 12.788], [9.212, 0.991, 19.199], [5.119, 6.331, 21.936], [4.482, 6.32, 19.767], [0.86, 9.118, 17.977], [2.771, 2.521, 18.514], [4.75, 7.901, 17.697], [6.232, 4.58, 21.65], [3.703, 1.082, 21.454], [1.311, -0.673, 23.466], [3.703, 4.584, 21.454], [5.19, 1.256, 17.739], [9.001, 2.832, 23.415], [5.885, 4.954, 15.078], [2.456, 4.578, 23.041], [6.56, 2.832, 23.464], [0.981, 8.079, 21.653], [10.325, 9.978, 13.951], [7.706, 4.58, 23.041], [2.456, 1.078, 23.041], [9.848, 7.828, 17.693], [7.705, 1.08, 23.041], [1.311, 2.829, 23.469], [3.751, 2.83, 23.409], [9.339, 7.992, 15.048], [1.972, 7.636, 18.606], [8.953, 1.082, 21.456], [6.036, 6.436, 18.217], [4.969, 4.595, 17.955], [3.753, 6.331, 23.412], [10.368, 6.328, 21.941], [5.12, 2.832, 21.937], [4.92, -0.695, 19.835], [10.257, 2.791, 19.77], [9.832, 5.078, 17.192], [3.6, 4.375, 19.375], [0.981, 4.578, 21.654], [6.437, 3.059, 15.795], [7.266, 6.615, 19.695], [1.827, 4.922, 18.676], [0.98, 1.079, 21.656], [1.812, 1.663, 16.978], [4.972, 2.83, 19.84], [1.407, 8.621, 16.078], [1.312, 6.328, 23.466], [2.457, 8.077, 23.04], [10.368, 2.828, 21.942], [0.946, 6.811, 14.015], [9.002, 6.331, 23.415], [9.002, -0.671, 23.413], [7.055, 5.345, 16.806], [3.67, 8.234, 19.305], [5.12, -0.668, 21.938], [8.626, 8.058, 19.328], [6.231, 8.081, 21.65], [10.328, -0.8, 19.749], [8.953, 4.583, 21.456], [4.968, 9.402, 14.657], [8.713, 9.598, 14.584], [3.442, -0.268, 14.324], [7.943, 4.697, 12.941], [0.833, 8.567, 14.427], [2.938, 0.674, 15.674], [9.056, 2.691, 15.705], [8.454, 5.211, 14.541], [8.205, 0.288, 15.691], [6.321, -0.69, 17.002], [2.624, -0.277, 18.522], [4.003, 4.81, 15.363], [2.901, 3.433, 13.758], [7.895, -0.528, 19.035], [5.381, 8.092, 12.356], [1.188, 3.055, 15.849], [8.942, 3.268, 12.618], [6.158, 7.03, 14.741], [7.449, 7.738, 17.414], [10.617, 0.755, 17.594], [2.095, 6.006, 16.358]]}, "run_times": ["melt and quench of 2 cells with the learned potential PET-MAD, 64 runs (164 atoms): 3,518 to 6,139 s each on 4 vCPUs (AMD EPYC).", "r²SCAN relaxation, 128 runs (164 atoms): 112 to 991 s each on 16 vCPUs (AMD EPYC, Intel Xeon).", "HSE06 single point, 4 runs (164 atoms): 433 to 729 s each on 16 vCPUs (AMD EPYC, Intel Xeon)."]}